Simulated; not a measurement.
{"formula": "Al2O3", "space_group": "Pna2_1", "property": "point defect", "of": {"defect": "interstitial O"}, "method": {"name": "HSE06 supercell at one k-point, with the atoms held where r²SCAN left them after a search in PBEsol, and corrected for its size", "program": "VASP 6.6.1, with our DFT code for the band gap and the permittivities, and pydefect 0.10.1 for the correction", "known_error": "This sort of defect wasn't checked systematically, but donors' levels deeper than 0.1 eV were 0.3 eV from measured ones on average, and anion vacancies' 0.5 eV."}, "notes": ["Charges from 0 to −2 were calculated, in a supercell of 80 atoms whose images lie 9.6 Å apart. There, at one mean-value k-point, away from Γ, VASP relaxed eleven defect structures with PBEsol, and then, with r²SCAN, the best at each charge that the defect held. A relaxation stops, often at its first step in the second functional, once it is predicted to gain under 4 meV more in the first or 8 meV in the second, and that gain is counted. One that runs out of steps may have up to 50 meV left. The size correction (after Kumagai and Oba) uses a static permittivity of 11.0 to 11.5 by axis.", "Only its likeliest places were calculated, so a lower one may have been missed. Only the nearest neighbours are listed, so longer bonds may be left out.", "The remaining notes are on the crystal's structure and ground state.", "A real form can lie above another if it is made at high pressure or temperature. DFT can also misrank two forms, as r²SCAN puts rutile above anatase, and hcp Co above bcc.", "The gap in r²SCAN is typically 20 to 30% too narrow, by our tests."], "caution": "Some of these results are doubtful; see the notes after them.", "values": {"host_band_gap_eV": 7.0, "stable_charges": [0, -2], "further_charges_may_be_stable": true, "transition_levels": [{"charges": "0/-2", "above_valence_band_eV": 3.45, "below_conduction_band_eV": 3.55}]}, "structure": {"cell": {"a": 4.837, "b": 8.312, "c": 8.937}, "sites": [["Al", "4a", 0.1732, 0.0305, 0], ["Al", "4a", 0.1837, 0.66, 0.0098], ["Al", "4a", 0.1861, 0.346, 0.7881], ["Al", "4a", 0.177, 0.3476, 0.2007], ["O", "4a", 0.0204, 0.8243, 0.1288], ["O", "4a", 0.0216, 0.4881, 0.6353], ["O", "4a", 0.0186, 0.1685, 0.1411], ["O", "4a", 0.1567, 0.6686, 0.3742], ["O", "4a", 0.157, 0.999, 0.4054], ["O", "4a", 0.1567, 0.3388, 0.3997]], "relaxed_in": "r²SCAN", "starting_structure": "a measured one from the Crystallography Open Database"}, "ground_state": {"method": "r²SCAN", "program": "our DFT code", "energy_above_hull_meV_per_atom": 25, "magnetic_order": "none"}, "notes_on_the_results": {"notes": ["VASP then ran HSE06 on three of the defect's structures and on the perfect cell, with the atoms held. Those are the states that were stable in r²SCAN or might become so, and the hybrid hasn't tested any other charge. The valence-band top is the perfect cell's highest level, moved by r²SCAN's step from its k-point to the true top, and the gap of 7.0 eV is HSE06's by our DFT code.", "As the Fermi level rises through the gap, the defect's charge goes from 0 to −2. (0/−2) lies 3.45 eV above the valence-band top and 3.55 eV below the conduction-band bottom. It takes more than one electron at once (negative U), and there the charge −1 lies 0.61 eV higher. No positive state was found to be stable in the gap.", "Counting from the valence-band top, the study from r²SCAN's energies, in the same gap, has (0/−2) at 3.45 eV.", "At a charge of −2, it has 4 Al at 1.85 to 1.97 Å and 1 O at 2.23 Å, and one O atom has moved 0.8 Å away from it. At a charge of 0, it has 1 O at 1.43 Å.", "At a charge of 0, HSE06 leaves a force of 1.5 eV/Å, net of any in the perfect cell, on an atom, so that state might gain up to some tenths of an eV by relaxing.", "No run was made at a positive charge, since the search stops where PBEsol shows no level of the defect's own for more holes, so such a state isn't ruled out.", "HSE06 often makes so wide a gap too narrow, by a few tenths of an eV or, in the widest, by over 2 eV, so levels may lie further from one edge or both than is given, and one just inside the true gap may be missed.", "The remaining notes are on the crystal's structure and ground state.", "The crystal lies 25 meV per atom above another structure of this formula, a measured one (COD 2300448) in space group R-3c."]}, "run_times": {"this_property": ["Our DFT code, r²SCAN single point (40 atoms, 24 k-points): 17 s on 4 vCPUs (AMD EPYC).", "Our DFT code, HSE06 single point (40 atoms, 16 k-points): 67 s on 16 vCPUs (AMD EPYC).", "Our DFT code, r²SCAN single point with band energies (40 atoms, 54 k-points, bands at 4 k-points): 10 s on 16 vCPUs (AMD EPYC).", "Our DFT code, r²SCAN DFPT Γ-point phonons, permittivity and Born charges with their ground state (40 atoms, 24 k-points, further k-points of its own for the field's response): 94 s on 16 vCPUs (AMD EPYC).", "pydefect, finite-size charge corrections, 9 runs: 1 to 2 s each on 4 vCPUs, summing to 17 s.", "Its runs, timed or not, include those on the perfect crystal, and the semilocal search for the defect's structures."]}}